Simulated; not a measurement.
{"material": "GaN, as a (0001) film at 0% biaxial strain", "series": ["Wurtzites, in a cell of 48 formula units, as a film at 0% strain: the host changes", "GaN, in a cell of 48 formula units, as a film: the strain changes"], "method": "Plane-wave PAW DFT in our DFT code, with static nuclei, in a neutral periodic cell of 48 formula units, Ga48N48. Structures were searched with the learned potential PET-MAD, which also proposed the steps, and relaxed on r²SCAN+rVV10's forces at the k-point (¼, ¼, ¼). Values in r²SCAN, PBEsol and LDA are each relaxed again in that functional, on its own lattice, and HSE06's are single points on the r²SCAN+rVV10 structures. Energies, gaps and charges are taken on four k-points that include Γ, after a search for lower electronic states, which also tries spin in the main method, and in the others if the gap is narrow. A gap is between the last filled and the first empty level there, a defect's included. The smooth cutoff is centred at 570 eV, or 510 eV in HSE06. The film is a bulk cell with no surfaces, whose plane is held at this strain from the same composition's stress-free wurtzite phase (positive is tensile). Its height is free. The RPA (with screening to 400 eV) and G₀W₀ are single points on r²SCAN's orbitals, with the r²SCAN+rVV10 structures folded back to their small cells (8×8×5 k-points for 4 atoms). Coordinations are Hoppe's effective ones, with their weighted bond lengths. The layered structure is the wurtzite's own cell, relaxed with each column's mean buckling held at zero, so it needn't be a minimum. Two cells' levels are lined up by the mean electrostatic potential at their N atoms. There is no vibrational, surface or interface energy.", "known_errors": ["The checks against measurements give mean differences, for r²SCAN+rVV10 unless another method is named. Our marks were set beforehand. A value's is in brackets, and changes between compositions or stresses have to be within 50% of their size, with 80% going the right way.", "The lattice constant a, against AlScN and GaScN films: 0.8% off on 13 values (mark 1%); the changes are 31% off; 9 of 9 go the right way. This met our marks.", "The ratio c/a, against AlScN, AlBN, GaScN and ZnMgO films: 0.9% off on 20 values (mark 1.5%); the changes are 33% off; 12 of 12 go the right way. This met our marks.", "The HSE06 gap, against AlScN, AlBN, AlYN and ZnMgO films: 12% off on 13 values (mark 10%); the changes are 39% off; 7 of 8 go the right way. This missed our marks.", "The dopant's share past which rock salt is lower than wurtzite, against where it first appears in films: 33% off on 4 values (mark 25%). This missed our marks. It's 49% against 35 to 40% in AlScN, 37% against 58% in ZnMgO, and 19% against 30% in AlCrN.", "Other dopants weren't checked, nor the effects of vacancies or strain.", "VASP's r²SCAN+rVV10 differs by 1% on 7 energies (of 339 meV per formula unit on average).", "In undoped crystals, on 33 energies (of 350 meV per formula unit on average), the differences from the RPA are 3% for r²SCAN+rVV10, 5% for r²SCAN, 9% for PBEsol, 6% for LDA and 4% for HSE06.", "A doped cell's stress-free phases are searched twice, the second time harder. So a lower form may remain.", "Another quasi-random arrangement of the dopants changed 36 energies between phases by 5% on average, and 27 meV per formula unit at most."], "energy_over_the_wurtzite_phase_meV_per_formula_unit": {"layered hexagonal (held flat)": {"r²SCAN+rVV10": 586.3, "r²SCAN": 577.3, "PBEsol": 559.0, "LDA": 587.4, "HSE06": 584.1, "RPA@r²SCAN": 597.7, "methods_agree_on_the_sign": "yes"}}, "lowest_of_these": {"r²SCAN+rVV10": "wurtzite", "r²SCAN": "wurtzite", "PBEsol": "wurtzite", "LDA": "wurtzite", "HSE06": "wurtzite", "RPA@r²SCAN": "wurtzite"}, "changes": {"from": "GaN, stress-free", "the layered hexagonal (held flat) phase's energy over the wurtzite phase's, in meV per formula unit": {"r²SCAN+rVV10": 96.1, "r²SCAN": 81.9, "PBEsol": 90.9, "LDA": 100.4, "HSE06": 94.4, "RPA@r²SCAN": 109.4, "methods_agree_on_the_sign": "yes"}, "the wurtzite phase's gap, in eV": {"r²SCAN+rVV10": 0.0, "r²SCAN": 0.0, "PBEsol": 0.0, "LDA": 0.0, "HSE06": 0.0, "G₀W₀@r²SCAN": 0.0, "methods_agree_on_the_sign": "too close to tell"}, "the wurtzite phase's last filled and first empty levels, in eV": {"HSE06": [0.0, 0.0]}}, "phases": {"wurtzite": {"search": "PET-MAD relaxed 1 start, of which 1 kept this phase, and r²SCAN+rVV10 refined 1.", "r²SCAN+rVV10": {"a_A": 3.177, "c_A": 5.174, "c_over_a": 1.629, "mean_u": 0.3767, "least_and_most_buckling_of_a_column_A": [0.64, 0.64], "volume_per_cation_site_A3": 22.61, "by_element": {"Ga": {"coordination": 4.0, "bond_A": 1.944, "bader_charge_e": 1.67}, "N": {"coordination": 4.0, "bond_A": 1.944, "bader_charge_e": -1.67}}, "mean_stress_in_the_plane_GPa": -0.1}, "r²SCAN": {"a_A": 3.184, "c_A": 5.185}, "PBEsol": {"a_A": 3.183, "c_A": 5.186}, "LDA": {"a_A": 3.153, "c_A": 5.141}, "gap_eV": {"r²SCAN+rVV10": 2.37, "r²SCAN": 2.36, "PBEsol": 1.89, "LDA": 2.13, "HSE06": 3.26, "G₀W₀@r²SCAN": 3.6}}, "layered hexagonal (held flat)": {"r²SCAN+rVV10": {"a_A": 3.177, "c_A": 5.052, "c_over_a": 1.59, "mean_u": 0.5, "least_and_most_buckling_of_a_column_A": [0.0, 0.0], "volume_per_cation_site_A3": 22.08, "by_element": {"Ga": {"coordination": 3.0, "bond_A": 1.836, "bader_charge_e": 1.71}, "N": {"coordination": 3.0, "bond_A": 1.836, "bader_charge_e": -1.71}}, "mean_stress_in_the_plane_GPa": -19.5}, "r²SCAN": {"a_A": 3.184, "c_A": 5.118}, "PBEsol": {"a_A": 3.183, "c_A": 5.069}, "LDA": {"a_A": 3.153, "c_A": 5.009}, "gap_eV": {"r²SCAN+rVV10": 2.45, "r²SCAN": 2.41, "PBEsol": 1.93, "LDA": 2.23, "HSE06": 3.31}, "last_filled_and_first_empty_levels'_shifts_from_the_wurtzite_phase_eV": {"HSE06": [0.22, 0.26]}}}, "r²SCAN+rVV10_structure_of_the_wurtzite_phase": {"cell_A": [[9.53, 0.0, 0.0], [0.0, 11.005, 0.0], [0.0, 0.0, 10.348]], "fractional_positions": {"Ga": "0.0000 0.0000 0.0000; 0.1667 0.2500 0.0000; 0.0000 0.1667 0.2500; 0.1666 0.4167 0.2500; 0.0000 0.0000 0.5000; 0.1667 0.2500 0.5000; 0.0000 0.1667 0.7500; 0.1667 0.4167 0.7500; 0.0000 0.5000 0.0000; 0.1667 0.7500 0.0000; 0.0000 0.6667 0.2500; 0.1666 0.9167 0.2500; 0.0000 0.5000 0.5000; 0.1667 0.7500 0.5000; 0.0000 0.6667 0.7500; 0.1667 0.9167 0.7500; 0.3334 0.0000 0.0000; 0.5000 0.2500 0.0000; 0.3333 0.1667 0.2500; 0.5000 0.4167 0.2500; 0.3333 0.0000 0.5000; 0.5000 0.2500 0.5000; 0.3333 0.1667 0.7500; 0.5000 0.4167 0.7500; 0.3334 0.5000 0.0000; 0.5000 0.7500 0.0000; 0.3333 0.6667 0.2500; 0.5000 0.9167 0.2500; 0.3333 0.5000 0.5000; 0.5000 0.7500 0.5000; 0.3333 0.6667 0.7500; 0.5000 0.9167 0.7500; 0.6667 0.0000 0.0000; 0.8334 0.2500 0.0000; 0.6666 0.1667 0.2500; 0.8333 0.4167 0.2500; 0.6667 0.0000 0.5000; 0.8334 0.2500 0.5000; 0.6666 0.1667 0.7500; 0.8333 0.4167 0.7500; 0.6667 0.5000 0.0000; 0.8333 0.7500 0.0000; 0.6666 0.6667 0.2500; 0.8333 0.9167 0.2500; 0.6667 0.5000 0.5000; 0.8334 0.7500 0.5000; 0.6666 0.6667 0.7500; 0.8333 0.9167 0.7500", "N": "0.0000 0.0000 0.1884; 0.1667 0.2500 0.1884; 0.0000 0.1667 0.4384; 0.1666 0.4167 0.4384; 0.0000 0.0000 0.6884; 0.1667 0.2500 0.6884; 0.0000 0.1666 0.9384; 0.1666 0.4167 0.9384; 0.0000 0.5000 0.1884; 0.1667 0.7500 0.1884; 0.0000 0.6666 0.4384; 0.1666 0.9166 0.4384; 0.0000 0.5000 0.6884; 0.1667 0.7500 0.6884; 0.9999 0.6667 0.9384; 0.1666 0.9166 0.9384; 0.3334 0.0000 0.1884; 0.5000 0.2500 0.1884; 0.3333 0.1667 0.4384; 0.4999 0.4166 0.4384; 0.3333 0.0000 0.6884; 0.5000 0.2500 0.6884; 0.3333 0.1667 0.9384; 0.5000 0.4167 0.9384; 0.3333 0.5000 0.1884; 0.5000 0.7500 0.1884; 0.3333 0.6667 0.4384; 0.4999 0.9167 0.4384; 0.3333 0.5000 0.6884; 0.5000 0.7500 0.6884; 0.3333 0.6666 0.9384; 0.4999 0.9166 0.9384; 0.6667 0.0000 0.1884; 0.8334 0.2500 0.1884; 0.6666 0.1667 0.4384; 0.8333 0.4166 0.4384; 0.6667 0.0000 0.6884; 0.8334 0.2500 0.6884; 0.6666 0.1667 0.9384; 0.8333 0.4166 0.9384; 0.6667 0.5000 0.1884; 0.8333 0.7500 0.1884; 0.6666 0.6667 0.4384; 0.8333 0.9166 0.4384; 0.6667 0.5000 0.6884; 0.8334 0.7500 0.6884; 0.6666 0.6667 0.9383; 0.8333 0.9166 0.9384"}}, "run_times": ["one phase's search with PET-MAD, and its r²SCAN+rVV10 relaxations in our DFT code (96 atoms): 48 s on 4 vCPUs (AMD EPYC).", "one phase's r²SCAN+rVV10 relaxations in our DFT code as a clamped film, with starts and steps from PET-MAD (96 atoms): 58 s on 4 vCPUs (AMD EPYC).", "one route's r²SCAN+rVV10 relaxations and elastic bands in our DFT code, with starts and steps from PET-MAD (96 atoms): 632 s on 4 vCPUs (AMD EPYC).", "r²SCAN+rVV10 single points in our DFT code, with a search for lower electronic states and Bader charges (96 atoms): 250 s on 8 vCPUs (AMD EPYC).", "the phases, bands and saddle relaxed again in r²SCAN, in our DFT code, with steps from PET-MAD (96 atoms): 679 s on 4 vCPUs (AMD EPYC).", "r²SCAN single points in our DFT code, with a search for lower electronic states (96 atoms): 58 s on 8 vCPUs (AMD EPYC).", "the phases, bands and saddle relaxed again in PBEsol, in our DFT code, with steps from PET-MAD (96 atoms): 382 s on 4 vCPUs (AMD EPYC).", "PBEsol single points in our DFT code, with a search for lower electronic states (96 atoms): 48 s on 8 vCPUs (AMD EPYC).", "the phases, bands and saddle relaxed again in LDA, in our DFT code, with steps from PET-MAD (96 atoms): 542 s on 4 vCPUs (AMD EPYC).", "LDA single points in our DFT code, with a search for lower electronic states (96 atoms): 40 s on 8 vCPUs (AMD EPYC).", "HSE06 single points in our DFT code, with a search for lower electronic states (96 atoms): 30 s on one H200.", "single point with r²SCAN, then the RPA, in our DFT code, 2 runs (4 atoms): 12 s each on one H200.", "single point with r²SCAN, then the RPA, in our DFT code (4 atoms): 12 s on one H100.", "single point with r²SCAN, then GW, in our DFT code (4 atoms): 10 s on one H200."]}